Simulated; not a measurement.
{"formula": "K2Li2ThS4", "space_group": "C2/m", "property": "orbital make-up of the electronic states", "method": {"name": "r²SCAN, with Löwdin's projections of the states", "program": "our DFT code", "known_error": "In our tests on 61 crystals, our DFT code and VASP agreed within 0.05 eV on a centre and 1 point on a share nine times in ten, but another choice of orbitals often changes a share by 10 to 60% of itself, and typically moves a centre by 0.1 eV, or by 0.3 for an early metal's d and 0.7 for a metal's p."}, "notes": ["Our DFT code projects the states on free atoms' orbitals, made orthogonal by Löwdin's method, and our own script averages over energy, so counts and shares are approximate.", "A shell's centre is the mean energy of the middle 80% of its filled states, over all its element's atoms, and its marks are the means around their 10% and 90% points. Its count includes its share of the bonds, so a formally empty shell has one too.", "Energies are from the valence-band top, and states are counted down to −12 eV, or −17 for K 3p, Th 6d and S 3p. A shell may have gaps between its marks, so its centre is a mean and needn't be a level. Weight in a distant band can pull a mark far out, and the centre too.", "The shares of the highest filled and the lowest empty state are means over any states that are degenerate with them. Those within 0.3 eV can differ, since a flatter band nearby can outweigh that state.", "In reality the 5f states of Th are much changed by spin–orbit coupling and by correlation, which are left out, so their figures are only a rough guide.", "The rest of the states lies in shells that aren't named, such as most elements' outer s, or in no orbital, as between the atoms. Most metals' empty p shells aren't projected on, so their neighbours' counts and shares take in part of that weight.", "The d shell of Th is wide enough to take in part of the neighbours' states, so its weight in the filled states can be too high.", "The f shell of Th is empty in the free atom, so its count is mixed in from other states, and its weight in the filled states depends much on the projection.", "r²SCAN puts the empty f levels of Th too low, so their share of the lowest empty states can be too high.", "These states are calculated without spin–orbit coupling, which would split Th 5f and Th 6d.", "The remaining notes are on the crystal's structure and ground state.", "The gap in r²SCAN is typically 20 to 30% too narrow, by our tests."], "structure": {"cell": {"a": 14.983, "b": 4.152, "c": 7.537, "beta": 110.73}, "sites": [["K", "4i", 0.1395, 0, 0.5646], ["Li", "4i", 0.3158, 0, 0.0108], ["Th", "2a", 0, 0, 0], ["S", "4i", 0.1981, 0, 0.1693], ["S", "4i", 0.4814, 0, 0.2351]], "relaxed_in": "r²SCAN", "starting_structure": "a calculated one from the Alexandria database"}, "values": {"filled_shells": {"K 3p": {"electrons_per_atom": 6.0, "centre_eV": -12.89, "lower_mark_eV": -13.0, "upper_mark_eV": -12.8}, "Th 6d": {"electrons_per_atom": 2.3, "centre_eV": null, "lower_mark_eV": null, "upper_mark_eV": -1.0}, "Th 5f": {"electrons_per_atom": 0.7, "centre_eV": -0.74, "lower_mark_eV": -3.9, "upper_mark_eV": -0.2}, "S 3p": {"electrons_per_atom": 5.0, "centre_eV": -1.12, "lower_mark_eV": -2.2, "upper_mark_eV": -0.3}}, "shares_within_0.3_eV_of_the_valence_band_top_percent": {"S 3p": 91, "Th 5f": 5, "Th 6d": 1, "the rest": 3}, "shares_within_0.3_eV_of_the_conduction_band_bottom_percent": {"Th 6d": 67, "S 3p": 11, "Th 5f": 8, "the rest": 14}, "shares_of_the_highest_filled_state_percent": {"S 3p": 98, "the rest": 2}, "shares_of_the_lowest_empty_state_percent": {"Th 6d": 73, "S 3p": 10, "the rest": 16}}, "ground_state": {"method": "r²SCAN", "program": "our DFT code", "energy_above_hull_meV_per_atom": 20, "magnetic_order": "none"}, "notes_on_the_results": {"notes": ["Part of Th 6d lies far down, among the s bands, which pull its lower mark down to −10.9 eV, and can pull its centre too, which comes out at −3.04 eV, so neither is given as a value.", "The highest energy at which K 3p holds most of the states is −12.75 eV, and the next band begins 1.25 eV above that."]}, "run_times": {"this_property": ["Our DFT code, r²SCAN single point with density of states (9 atoms, 196 k-points, 1,568-point k-mesh for the density of states): 14 s on 16 vCPUs (AMD EPYC)."]}}